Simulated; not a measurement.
{"material": "amorphous SiO₂/largely crystalline HfO₂ with an oxide layer of 75% Pr and 25% Sc", "family": "dipole layers between amorphous silica and largely crystalline hafnia", "design": {"dopant": "Pr", "codopant": "Sc", "share": 25}, "added_cations_1e14_per_cm2": {"Pr": 5.44, "Sc": 1.81}, "method": "Learned potentials made this structure. NEP89 quenched the two films, and PET-MAD relaxed them, and then, with every mass set to 25 u, melted the middle of the stack at 5000 K, held it at 3200 K for 4.5 ps, cooled it to 1400 K in 9 ps and then to 100 K, and relaxed it. r²SCAN in our DFT code at 500 eV (PAW, Γ point, dipole correction) then relaxed it for up to 12 steps, towards 0.12 eV/Å. Atoms tagged 0 stayed where the potentials put them, and those tagged 2 moved as one body. The undoped stacks' and crystalline oxides' values were calculated beforehand in our DFT code, with the same PAW files. A threshold shift is the vacuum step of a blank, which is the same stack with a layer of HfO₂, less this stack's. The learned potential is poor for open 4f shells, so it melted La in place of Pr, and only the DFT relaxation tells the two apart. There Pr is trivalent, with its 4f electrons held in the core, so their levels are left out of the gap.", "check_against_measurements": "This method missed its check: for six elements, differences between mean shifts were 0.32 V off, where 0.25 was allowed and predicting no change gives 0.44. That supports a large change's direction, and not its size. The other quantities are unchecked. No measured shift was compared for Pr. Measured with Sc alone, in other stacks: −0.05 V for a whole film of its oxide, with fixed charge taken out (Adachi et al., ECS Transactions 11(4), 157, 2007).", "limits": "There is no silicon channel, gate metal or fixed charge, and the layer was put at the interface by hand. The potentials have no explicit long-range electrostatics. PET-MAD's energies favour large dipoles more than r²SCAN's do, so it probably exaggerates differences between layers. The slab's free faces can set its gap. The melt's height is fixed by an assumed volume for each oxide, which the added thickness mostly repeats.", "note": "This is one small glass. Its step scatters from glass to glass by 0.6 to 1.2 V, depending on the layer, so only the mean of many is a prediction. A state's shares are as our DFT code divides it among the atoms, and another division would give other shares.", "caution": "Some of these results are doubtful; see the notes after them.", "zero_of_the_shifts": "The blank only adds HfO₂ to HfO₂, which should shift nothing, yet its vacuum step lies 0.26 ± 0.05 V from that of the stack with no layer, for an unknown cause. So the zero of these shifts is unsure by about that much, and those from the blank were mostly more negative than the measured ones.", "threshold_shift_of_all_cells_V": {"mean": -0.651, "standard_error": 0.072, "cells": 128, "mean_from_the_stack_with_no_layer": -0.387}, "r2SCAN": {"vacuum_step_hafnia_less_silica_eV": -0.852, "slab_gap_eV": 4.287, "highest_filled_state_shares": {"O": 0.95, "Si": 0.0, "Hf": 0.04, "Sc": 0.0, "Pr": 0.01}, "lowest_empty_state_shares": {"O": 0.44, "Si": 0.01, "Hf": 0.35, "Sc": 0.17, "Pr": 0.03}, "threshold_shift_V": -0.032, "largest_force_left_eV_per_angstrom": 0.042, "dopants": {"Pr": {"effective_coordination_number": 5.16, "oxygen_bond_angstrom": 2.399, "share_of_its_oxygens_on_Si": 0.5, "share_of_its_oxygens_on_Hf": 0.5}, "Sc": {"effective_coordination_number": 4.93, "oxygen_bond_angstrom": 2.056, "share_of_its_oxygens_on_Si": 0.0, "share_of_its_oxygens_on_Hf": 0.9}}, "Si_O_Si_bridges": 43, "oxygens_on_one_Si": 10, "O_O_bonds": 0}, "structure_from_the_learned_potentials": {"cell_angstrom": [10.5, 10.5, 29.0], "elements": "O Si O O O O Si O O O Si O O Si O O Si Si Si O O Si O O O Si Si O Si O O O Si O O Si Si O O Si O Si O Si O O O O Si Si O O Si O O Si O O Si O O O O O O O Si O O O Si O O O Hf O O O O O Hf O O Hf O O Hf O O O Hf O O O Hf O O O Hf O Hf O O O O O O O O O O O Hf O O Hf Hf Hf O O Hf O O Hf Hf Hf Hf Hf Hf Hf O O O Hf Hf Hf O O O O O O Hf O Sc Pr Sc O O O O O O O Pr Pr O O O Pr O O Pr Pr", "tags": "01001000101100110111010010110011010010011000100000010010000101110110111111221222111211221221211221211122211212222211212222212122211111112111121211111111111111111111", "positions_angstrom": [[7.891, 5.193, 6.234], [9.307, 1.862, 10.514], [6.822, 0.282, 7.963], [1.609, 0.13, 7.914], [1.929, 1.993, 10.08], [0.536, 1.276, 5.792], [8.693, 3.921, 6.898], [8.406, 7.182, 7.935], [2.366, 9.671, 11.541], [0.491, 7.145, 7.827], [8.856, 4.716, 9.995], [7.853, 1.804, 9.765], [2.058, 3.404, 5.284], [9.74, 7.282, 8.874], [9.877, 5.937, 9.798], [7.311, 9.089, 9.725], [4.563, 2.6, 8.172], [2.574, 8.116, 11.361], [4.264, 6.316, 13.242], [7.366, 5.147, 10.564], [5.439, 8.671, 7.667], [10.117, 7.598, 11.7], [3.94, 5.146, 5.145], [1.858, 6.798, 5.554], [2.57, 4.882, 9.574], [4.308, 0.776, 5.844], [5.989, 5.945, 10.895], [1.231, 7.322, 11.925], [6.03, 9.64, 8.817], [7.02, 7.79, 5.761], [6.662, 9.924, 12.349], [8.175, 0.99, 18.211], [7.302, 1.797, 8.23], [9.909, 8.27, 10.164], [4.41, 7.724, 5.399], [0.564, 7.515, 6.231], [6.376, 9.031, 11.053], [9.622, 7.086, 5.603], [4.414, 2.258, 5.095], [2.763, 3.425, 10.319], [9.551, 1.108, 11.884], [1.221, 1.483, 8.716], [6.127, 2.892, 8.27], [3.434, 6.524, 5.881], [6.795, 4.053, 16.448], [3.928, 3.719, 7.218], [5.436, 10.142, 5.486], [4.317, 1.161, 7.435], [8.194, 6.815, 6.355], [3.628, 3.622, 5.629], [8.135, 2.38, 6.946], [3.805, 7.562, 12.288], [0.884, 2.815, 6.213], [3.536, 6.479, 7.491], [10.195, 1.365, 9.214], [1.424, 10.497, 6.292], [8.848, 4.271, 8.458], [2.868, 0.084, 5.556], [5.616, 8.594, 6.05], [9.515, 3.502, 10.852], [0.703, 9.109, 5.973], [6.44, 7.446, 11.453], [2.47, 3.55, 11.886], [5.081, 9.656, 10.165], [10.112, 3.799, 6.124], [4.153, 2.843, 9.709], [3.436, 6.207, 9.099], [1.507, 2.741, 7.729], [4.98, 5.993, 9.65], [9.583, 6.125, 12.261], [5.829, 0.498, 13.328], [2.832, 7.51, 9.849], [4.792, 1.403, 12.544], [6.558, 6.347, 20.206], [10.051, 0.643, 22.376], [8.303, 10.027, 22.089], [3.209, 0.743, 20.155], [6.551, 9.705, 23.9], [8.302, 7.303, 21.896], [8.298, 2.053, 21.889], [1.517, 2.116, 15.941], [5.238, 6.889, 14.42], [7.975, 6.425, 17.927], [4.8, 8.557, 23.478], [1.439, 5.689, 18.143], [2.709, 1.392, 17.503], [1.299, 8.559, 23.481], [1.299, 4.78, 22.091], [9.205, 6.411, 15.434], [4.8, 10.028, 22.086], [8.3, 3.304, 23.475], [2.885, 3.25, 19.765], [8.301, 4.778, 22.089], [3.801, 9.01, 16.687], [8.437, 7.143, 19.752], [3.051, 2.012, 23.845], [3.055, 7.263, 23.854], [2.759, 8.271, 19.275], [6.55, 5.892, 22.38], [5.132, 0.932, 18.014], [9.789, 10.046, 18.474], [0.787, 0.877, 14.606], [4.798, 4.78, 22.09], [6.547, 7.264, 23.848], [6.549, 2.012, 23.843], [3.079, 5.978, 20.271], [3.173, 2.428, 14.923], [4.796, 7.304, 21.894], [5.059, 9.179, 19.382], [4.798, 2.054, 21.889], [10.046, 2.011, 23.848], [1.3, 10.029, 22.088], [3.05, 0.643, 22.374], [1.297, 7.306, 21.899], [6.358, 3.421, 19.847], [8.155, 2.285, 19.778], [8.302, 8.556, 23.48], [5.34, 8.591, 15.527], [3.049, 9.705, 23.901], [1.296, 2.056, 21.891], [4.799, 3.304, 23.475], [10.052, 9.703, 23.904], [10.047, 7.261, 23.857], [1.251, 7.003, 19.638], [10.05, 5.894, 22.383], [1.45, 1.803, 19.396], [1.298, 3.306, 23.477], [6.552, 0.641, 22.373], [3.049, 5.894, 22.382], [6.616, 10.164, 18.601], [10.233, 8.038, 18.775], [8.142, 9.111, 19.469], [6.522, 0.932, 20.279], [6.532, 4.768, 18.236], [4.64, 7.31, 19.785], [4.709, 2.23, 19.653], [6.549, 4.452, 23.903], [8.505, 3.927, 18.756], [10.003, 1.147, 20.111], [0.561, 2.717, 17.835], [10.018, 6.015, 20.306], [10.049, 4.452, 23.905], [3.309, 10.033, 18.301], [3.048, 4.452, 23.905], [3.203, 4.811, 18.56], [5.232, 2.348, 15.959], [8.421, 7.96, 16.477], [7.409, 8.455, 14.796], [4.691, 3.55, 17.964], [1.225, 10.355, 18.645], [5.303, 5.388, 12.276], [3.011, 5.574, 13.845], [9.394, 8.572, 12.754], [4.908, 10.121, 14.38], [7.791, 6.552, 13.673], [9.104, 0.023, 13.936], [0.581, 3.802, 15.25], [6.585, 8.836, 17.1], [6.937, 1.216, 14.266], [9.915, 4.766, 17.087], [4.839, 6.097, 18.211], [9.474, 9.647, 16.571], [1.027, 4.872, 13.223], [2.559, 1.117, 12.714]]}, "structure_after_r2SCAN": {"cell_angstrom": [10.5, 10.5, 29.0], "elements": "O Si O O O O Si O O O Si O O Si O O Si Si Si O O Si O O O Si Si O Si O O O Si O O Si Si O O Si O Si O Si O O O O Si Si O O Si O O Si O O Si O O O O O O O Si O O O Si O O O Hf O O O O O Hf O O Hf O O Hf O O O Hf O O O Hf O O O Hf O Hf O O O O O O O O O O O Hf O O Hf Hf Hf O O Hf O O Hf Hf Hf Hf Hf Hf Hf O O O Hf Hf Hf O O O O O O Hf O Sc Pr Sc O O O O O O O Pr Pr O O O Pr O O Pr Pr", "tags": "01001000101100110111010010110011010010011000100000010010000101110110111111221222111211221221211221211122211212222211212222212122211111112111121211111111111111111111", "positions_angstrom": [[7.891, 5.193, 6.234], [9.309, 1.88, 10.483], [6.822, 0.282, 7.963], [1.609, 0.13, 7.914], [1.936, 1.993, 10.074], [0.536, 1.276, 5.792], [8.693, 3.921, 6.898], [8.406, 7.182, 7.935], [2.405, 9.707, 11.51], [0.491, 7.145, 7.827], [8.869, 4.732, 9.99], [7.848, 1.816, 9.761], [2.058, 3.404, 5.284], [9.74, 7.282, 8.874], [9.91, 5.928, 9.764], [7.329, 9.074, 9.688], [4.563, 2.6, 8.172], [2.59, 8.155, 11.332], [4.278, 6.339, 13.202], [7.384, 5.185, 10.55], [5.439, 8.671, 7.667], [10.127, 7.615, 11.671], [3.94, 5.146, 5.145], [1.858, 6.798, 5.554], [2.578, 4.904, 9.561], [4.308, 0.776, 5.844], [6.001, 5.97, 10.873], [1.244, 7.362, 11.905], [6.03, 9.64, 8.817], [7.02, 7.79, 5.761], [6.732, 10.026, 12.256], [8.018, 1.133, 17.897], [7.302, 1.797, 8.23], [9.915, 8.281, 10.142], [4.41, 7.724, 5.399], [0.564, 7.515, 6.231], [6.417, 9.054, 11.027], [9.622, 7.086, 5.603], [4.414, 2.258, 5.095], [2.757, 3.442, 10.291], [9.575, 1.111, 11.827], [1.221, 1.483, 8.716], [6.127, 2.892, 8.27], [3.434, 6.524, 5.881], [6.741, 4.252, 16.11], [3.928, 3.719, 7.218], [5.436, 10.142, 5.486], [4.317, 1.161, 7.435], [8.194, 6.815, 6.355], [3.628, 3.622, 5.629], [8.135, 2.38, 6.946], [3.825, 7.578, 12.239], [0.884, 2.815, 6.213], [3.536, 6.479, 7.491], [10.188, 1.389, 9.179], [1.424, 10.497, 6.292], [8.848, 4.271, 8.458], [2.868, 0.084, 5.556], [5.616, 8.594, 6.05], [9.524, 3.512, 10.834], [0.703, 9.109, 5.973], [6.458, 7.474, 11.448], [2.446, 3.566, 11.852], [5.098, 9.658, 10.167], [10.112, 3.799, 6.124], [4.147, 2.856, 9.701], [3.443, 6.232, 9.093], [1.507, 2.741, 7.729], [4.991, 6.022, 9.634], [9.595, 6.13, 12.188], [5.886, 0.629, 13.182], [2.833, 7.538, 9.824], [4.881, 1.585, 12.425], [6.395, 6.485, 19.881], [9.886, 0.796, 22.044], [8.138, 10.18, 21.757], [3.082, 0.886, 19.85], [6.386, 9.858, 23.569], [8.137, 7.456, 21.565], [8.134, 2.207, 21.557], [1.42, 2.216, 15.726], [5.274, 6.932, 14.344], [7.829, 6.541, 17.638], [4.635, 8.71, 23.146], [1.281, 5.82, 17.802], [2.555, 1.527, 17.313], [1.135, 8.712, 23.15], [1.134, 4.934, 21.759], [9.226, 6.552, 15.275], [4.635, 10.181, 21.754], [8.135, 3.458, 23.143], [2.75, 3.408, 19.418], [8.136, 4.931, 21.757], [3.706, 9.137, 16.402], [8.274, 7.297, 19.445], [2.886, 2.165, 23.513], [2.89, 7.416, 23.522], [2.607, 8.389, 18.946], [6.385, 6.045, 22.048], [5.018, 1.066, 17.648], [9.652, 10.216, 18.19], [0.79, 0.939, 14.39], [4.633, 4.933, 21.758], [6.382, 7.417, 23.517], [6.384, 2.166, 23.511], [2.91, 6.11, 19.921], [3.089, 2.52, 14.733], [4.632, 7.458, 21.562], [4.902, 9.315, 19.082], [4.633, 2.207, 21.557], [9.882, 2.164, 23.516], [1.135, 10.182, 21.756], [2.885, 0.796, 22.042], [1.132, 7.46, 21.567], [6.188, 3.555, 19.513], [7.991, 2.421, 19.464], [8.137, 8.71, 23.148], [5.302, 8.697, 15.333], [2.884, 9.858, 23.57], [1.132, 2.209, 21.56], [4.634, 3.458, 23.143], [9.887, 9.856, 23.573], [9.883, 7.414, 23.525], [1.087, 7.139, 19.282], [9.885, 6.048, 22.051], [1.312, 1.934, 19.125], [1.134, 3.46, 23.145], [6.387, 0.794, 22.042], [2.884, 6.048, 22.05], [6.467, 10.304, 18.32], [10.05, 8.158, 18.374], [8.017, 9.267, 19.186], [6.356, 1.077, 19.958], [6.398, 4.918, 17.913], [4.478, 7.436, 19.461], [4.55, 2.372, 19.293], [6.384, 4.606, 23.571], [8.338, 4.07, 18.478], [9.836, 1.274, 19.813], [0.381, 2.801, 17.575], [9.865, 6.173, 19.971], [9.884, 4.605, 23.573], [3.164, 10.144, 18.013], [2.883, 4.606, 23.573], [3.065, 4.949, 18.18], [5.229, 2.498, 15.636], [8.417, 8.086, 16.284], [7.379, 8.579, 14.616], [4.573, 3.689, 17.599], [1.084, 10.459, 18.407], [5.325, 5.404, 12.254], [3.04, 5.61, 13.834], [9.351, 8.558, 12.702], [4.914, 10.269, 14.202], [7.77, 6.62, 13.566], [9.08, 0.051, 13.845], [0.464, 3.887, 15.036], [6.516, 8.912, 16.893], [6.989, 1.326, 14.145], [9.789, 4.87, 16.859], [4.695, 6.244, 17.879], [9.393, 9.855, 16.274], [1.029, 4.962, 13.107], [2.611, 1.185, 12.658]]}, "notes_on_the_results": {"known_limit": "Where our DFT code holds a lanthanide's 4f shell in the core, it uses pslibrary's PAW files with an added f projector. That projector was set by agreement with VASP, so a repeat in VASP isn't wholly independent. "}, "run_times": ["melt and quench of 2 cells with the learned potential PET-MAD, 64 runs (164 atoms): 2,229 to 6,141 s each on 4 vCPUs (AMD EPYC, Intel Xeon).", "r²SCAN relaxation in our DFT code, 128 runs (164 atoms): 141 to 1,591 s each on 16 vCPUs (AMD EPYC, Intel Xeon).", "HSE06 single point in our DFT code, 4 runs (164 atoms): 401 to 1,098 s each on 16 vCPUs (AMD EPYC, Intel Xeon)."]}